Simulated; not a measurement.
{"formula": "ZnS", "space_group": "F-43m", "property": "sound speeds, the Debye temperature, and rough estimates of the thermal conductivity", "method": {"name": "Christoffel's equation for sound, starting from the crystal as relaxed in SCAN", "program": "VASP 6.6.1", "run_in": "SCAN", "by_quantity": ["Debye temperature, longitudinal speed of sound, transverse speed of sound: SCAN, from the elastic constants"], "in_general": "The elastic constants, from strained cells in the ground state's own method, give the speeds and the Debye temperature. Cahill's model gives the conductivity of a glass, and Slack's formula a rough one for the crystal, with no scattering calculated and the anharmonicity guessed from Poisson's ratio. In our test on 51 measured crystals, with r²SCAN's elastic constants, Slack's was typically off by a factor of 2.6, either way. The ground state's own program gives the stresses. Our own scripts fit the elastic constants to them, and apply the published formulas."}, "values": {"longitudinal_sound_speed_of_a_polycrystal_in_km/s": 5.62, "shear_sound_speed_of_a_polycrystal_in_km/s": 2.96, "Debye_mean_of_the_sound_speeds_in_km/s": 3.27, "highest_sound_speed_in_any_direction_in_km/s": 6.0, "lowest_sound_speed_in_any_direction_in_km/s": 2.34, "acoustic_impedance_of_a_polycrystal_in_MRayl": 23.5, "Debye_temperature_from_the_elastic_constants_in_K": 363, "least_lattice_thermal_conductivity_at_300_K_by_Cahill's_model_in_W/(m_K)": 0.8, "lattice_thermal_conductivity_at_300_K_by_Slack's_formula_in_W/(m_K)": 12.2}, "structure": {"cell": {"a": 5.374}, "sites": [["Zn", "4a", 0, 0, 0], ["S", "4c", 0.25, 0.25, 0.25]], "relaxed_in": "SCAN", "starting_structure": "a measured one from the Crystallography Open Database"}, "notes_on_the_results": {"notes": ["Sound, from the elastic constants by VASP's SCAN: in a polycrystal 5.62 km/s lengthwise and 2.96 in shear, from a bulk modulus of 83.1 GPa, a shear modulus of 36.5 GPa and a density of 4.17 g/cm³. Its acoustic impedance is 23.5 MRayl.", "The three waves' speeds in km/s are 5.22, 3.47 and 3.47 along a. Over all directions they range from 2.34 to 6.00.", "Debye temperature: 363 K, from a mean speed of 3.27 km/s, which is over the single crystal's directions and weights the slowest waves most.", "Cahill's model gives 0.80 W/(m K) at 300 K for the conductivity that its lattice would have as a glass, which is roughly the least that it could have.", "Slack's formula gives 12 W/(m K) at 300 K, for 2 atoms in the primitive cell and a Grüneisen parameter of 1.83, which is only guessed from Poisson's ratio, 0.31. No scattering of phonons was calculated."]}, "run_times": {"this_calculation": ["The learned potential PET-OMat, finite-difference Hessian to precondition DFT's relaxation, 2 runs (2 atoms): 10 to 11 s each on 4 vCPUs (AMD EPYC).", "VASP, SCAN relaxation in a fixed cell for the elastic constants, 2 runs (2 atoms, 8×8×8 k-mesh): 2.3 min (2 steps) and 2.5 min (3 steps) on 4 vCPUs (Intel Xeon).", "Together these used 21 vCPU-minutes."]}}